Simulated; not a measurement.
{"fragment": "Al(iPr-amd)(CH3)", "formula": "AlC9H20N2", "abbreviations": {"iPr-amd": "N,N'-diisopropylacetamidinate, C8H17N2"}, "face": "CoAl(110)", "about": "Part of a network of reactions for the thermal atomic layer deposition of CoAl on itself. The slab was cut from the crystal at rev-vdW-DF2's lattice (a = 2.839 Å), and is 6.2 Å thick, with its lowest 50% of atoms held and Al and Co outermost. It's the face that NiAl and RhAl have lowest in rev-vdW-DF2, and its surface energy is 5% above that of CoAl's own lowest, (210), at the middle of the film's range of chemical potentials. In rev-vdW-DF2's tests of this slab with Cl, CO and an adatom, a finer k-mesh than the energies' moved an energy of adsorption by up to 0.02 eV (0.8%), a wider cell (where the site was the same) by 0.006 eV (0.3%), and more held layers by 0.04 eV (1.9%), where the percentages are of those energies' mean size. The clean slab has no moment in rev-vdW-DF2, but r²SCAN+rVV10 has a magnetic state that is 41 meV an atom lower, which isn't used.", "method": "Plane-wave PAW DFT. rev-vdW-DF2 made the structures and vibrations, from starts that learned potentials proposed, and r²SCAN+rVV10, optB88-vdW and RPBE are single points on those structures. optB88-vdW is close kin to rev-vdW-DF2, so their agreement shows little, and RPBE has no dispersion, so it binds large fragments too weakly. A star marks what is adsorbed. Each fragment is alone in its cell on a clean face, where a film that grows is crowded and rough. Energies are electronic, with no zero-point energy unless they say so. The slab is Al56Co56, with its lowest 56 atoms held, in a cell of 1.60 nm² by 25 Å, with a dipole correction. Its k-mesh is 2×2 shifted for structures and 2×2 shifted for energies, which are extrapolated from a Gaussian smearing of 0.2 eV. Each energy had a search for lower electronic states. rev-vdW-DF2's also tested for a magnet, and the other methods have spin only where it found one. Free molecules and solids were relaxed in rev-vdW-DF2 too, in cells and meshes of their own, and each method has one cutoff for them and the slab. Atoms count as bonded within 1.22 times the sum of their covalent radii plus 0.1 Å, and hollows of different stacking aren't told apart. Wavenumbers are with the slab held still, so by the reduced mass the stretch of a bond to one of its atoms is too low, by up to about half where that atom is much the lighter.", "search": "The learned potential PET-MAD relaxed 112 starts, which were made by docking it at random sites. It then tried 96 changes to the lowest. Another learned potential relaxed 144 more starts. DFT relaxed 4 of the proposed structures.", "known_errors": ["Against 9 binding energies of H, O and small molecules on Ru, Rh and Ir, derived from measurements, the mean absolute error was 0.33 eV (29% of the mean size) in rev-vdW-DF2, 0.49 (43%) in r²SCAN+rVV10, 0.33 (29%) in optB88-vdW and 0.29 (25%) in RPBE. In rev-vdW-DF2, all of them were too strong. RPBE's error is mostly that of NH₃ and two alkanes, which it binds too weakly or not at all. In rev-vdW-DF2, 7 differences between them of over 0.2 eV (0.61 on average) were 25% off, and 100% had the right sign. So rev-vdW-DF2 missed our pass mark (0.2 eV and 25%, with differences under 50% off and 85% right in sign). Trends between faces are barely tested. No measured case had a halogen, a precursor or a large ligand, or was on Mo or a compound.", "In all 26 whole reactions that were checked against tabulated enthalpies (of metal halides, carbonyls and RuO₄), all four methods put the way from the gaseous precursor to the film too far uphill, by a mean 1.6 to 1.9 eV a molecule (47% to 57% of the mean size). Their spread doesn't show this error, and how it's shared among the steps is unknown.", "A random 75 early fragments were searched again, about three times as hard and from another seed. In rev-vdW-DF2 that found a state over 0.1 eV lower (3% of a mean formation energy) in 6 of them, by at most 0.8 eV. The larger ones among them had had about 50 to 65 starts on PET-MAD, where later ones have 112."], "first_starts_that_became_something_else_on_PET-MAD": {"Al(iPr-amd)* + CH3*": 10}, "formation_energy_eV": {"reaction": "Al(solid) + 9 CH4(g) + 2 NH3(g) → Al(iPr-amd)(CH3)* + 11 H2(g)", "rev-vdW-DF2": 4.31, "r²SCAN+rVV10": 5.09, "optB88-vdW": 3.95, "RPBE": 7.9, "range": "3.95 eV, 74% of their mean size (1.14 eV without RPBE)", "signs": "agree"}, "in_rev-vdW-DF2": {"bonded": "Al to 1 Al and 1 Co; N to 1 Al", "bonds_to_the_slab_Å": {"Al1–Co(s)": [2.37], "Al1–Al(s)": [2.89], "N22–Al(s)": [2.22]}, "own_bonds_Å": {"Al1–C2": 1.98, "Al1–C10": 2.46, "C6–C10": 1.5, "Al1–N11": 1.99, "C10–N11": 1.31, "N11–C12": 1.47, "C12–C14": 1.52, "C12–C18": 1.53, "Al1–N22": 2.04, "C10–N22": 1.39, "N22–C23": 1.49, "C23–C25": 1.53, "C23–C29": 1.53}, "bader_charge_e": 0.42, "bader_charges_e": {"Al1": 2.15, "C2": -0.71, "C6": 0.01, "C10": 0.94, "N11": -1.33, "C12": 0.35, "C14": 0.01, "C18": 0.03, "N22": -1.41, "C23": 0.33, "C25": 0.0, "C29": 0.02}, "work_function_eV": {"clean": 5.01, "with_it": 4.03}, "d_band_centre_of_the_bonded_atoms_when_clean_eV": -0.72, "largest_move_of_a_slab_atom_Å": 0.27, "wavenumbers_cm-1": "33 47 53 69 84 94 102 113 113 131 143 165 174 196 211 216 226 244 252 260 273 284 310 357 378 393 427 444 486 563 590 614 629 658 664 770 823 859 892 900 913 921 933 978 1009 1047 1099 1107 1115 1136 1146 1166 1169 1258 1286 1302 1315 1335 1339 1343 1359 1364 1367 1388 1396 1400 1401 1404 1419 1422 1433 1444 1445 1447 1452 1534 2795 2831 2855 2878 2912 2938 2939 2948 2964 2973 2984 2989 2996 3001 3013 3016 3019 3029 3035 3035", "poses_and_their_eV_above_it_on_the_structures_mesh": [["Al to 1 Al and 1 Co; N to 1 Al", 0.0], ["Al to 2 Al and 2 Co; C to 1 Co; N to 1 Al; N to 1 Co", 0.17]], "structure_Å": "Al1 0.00 0.00 2.16; C2 -0.51 1.43 3.43; H3 -1.54 1.78 3.23; H4 0.14 2.32 3.33; H5 -0.46 1.09 4.47; C6 1.79 -3.26 3.48; H7 1.06 -4.08 3.53; H8 2.27 -3.15 4.47; H9 2.57 -3.52 2.75; C10 1.12 -1.99 3.06; N11 -0.17 -1.76 3.08; C12 -1.19 -2.68 3.59; H13 -1.06 -3.67 3.10; C14 -2.56 -2.12 3.24; H15 -2.72 -1.14 3.71; H16 -2.68 -1.99 2.14; H17 -3.36 -2.80 3.57; C18 -1.06 -2.84 5.11; H19 -0.09 -3.26 5.40; H20 -1.85 -3.50 5.48; H21 -1.17 -1.86 5.60; N22 1.79 -0.91 2.48; C23 3.02 -0.36 3.12; H24 3.25 0.53 2.51; C25 4.24 -1.28 3.09; H26 4.36 -1.75 2.09; H27 4.18 -2.09 3.83; H28 5.15 -0.70 3.28; C29 2.73 0.12 4.55; H30 1.92 0.86 4.56; H31 2.45 -0.71 5.21; H32 3.63 0.59 4.97; Al(s) 1.95 -1.00 0.27; Co(s) -0.34 -0.13 -0.18"}, "doubts": ["Some of these results are doubtful; see the notes after them."], "notes_on_the_results": {"doubts": ["In DFT 2 of its 4 starts didn't stay whole, and the lowest of those became Al(iPr-amd)* + CH3*, so this minimum may be a high and short-lived one, whose energy is no guide to how strongly the face binds it."]}, "run_times": ["a search for a fragment's poses with the learned potential PET-MAD (144 atoms): 2,003 s on 16 vCPUs (Intel Xeon).", "relaxations with a learned potential, and not DFT (144 atoms): 49 s on one shared H100.", "rev-vdW-DF2 relaxation of a slab, 5 runs (112 to 144 atoms): 90 to 593 s each on 16 vCPUs (AMD EPYC).", "rev-vdW-DF2 single point on a slab, with a search for lower electronic states, 3 runs (112 to 144 atoms): 39 to 1,192 s each on 16 vCPUs (AMD EPYC).", "r²SCAN+rVV10 single point on a slab, with a search for lower electronic states, 2 runs (112 to 144 atoms): 202 to 229 s each on 16 vCPUs (AMD EPYC).", "optB88-vdW single point on a slab, with a search for lower electronic states, 2 runs (112 to 144 atoms): 48 to 59 s each on 16 vCPUs (AMD EPYC).", "RPBE single point on a slab, with a search for lower electronic states, 2 runs (112 to 144 atoms): 37 to 151 s each on 16 vCPUs (AMD EPYC, Intel Xeon).", "rev-vdW-DF2 force constants of an adsorbate by finite differences in the DFT code, 6 runs (144 atoms): 733 to 2,831 s each on 16 vCPUs (AMD EPYC, Intel Xeon)."]}